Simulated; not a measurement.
{"formula": "In3AlSb4", "space_group": "P-43m", "property": "point defect", "of": {"defect": "Mg on In's site"}, "method": {"name": "HSE06 supercell at one k-point, with the atoms held where r²SCAN+rVV10 left them after a search in PBEsol, and corrected for its size", "program": "VASP 6.6.1, with our DFT code for the band gap and the permittivities, and pydefect 0.10.1 for the correction", "known_error": "Only two deep acceptors' levels were checked, which were 0.06 and 0.13 eV deeper than measured."}, "notes": ["Charges from +1 to −1 were calculated, in a supercell of 48 atoms whose images lie 11.1 Å apart. There, at one mean-value k-point, away from Γ, VASP relaxed six defect structures with PBEsol, and then, with r²SCAN+rVV10, the best at each charge that the defect held. A relaxation stops, often at its first step in the second functional, once it is predicted to gain under 4 meV more in the first or 8 meV in the second, and that gain is counted. One that runs out of steps may have up to 50 meV left. The size correction (after Kumagai and Oba) uses a static permittivity of 15.2.", "Only the nearest neighbours are listed, so longer bonds may be left out.", "A shallow level's depth isn't the hybrid's own, since the model takes its mass and permittivity from the study in r²SCAN.", "The remaining notes are on the crystal's structure and ground state.", "Without spin–orbit coupling, a narrow gap in r²SCAN+rVV10 of a compound of Sb, Te, Hg or Tl can be too wide as well as too narrow.", "With spin–orbit coupling a gap in r²SCAN+rVV10 is usually too narrow, so it needn't be nearer the real one than the gap without."], "caution": "Some of these results are doubtful; see the notes after them.", "structure": {"cell": {"a": 6.427}, "sites": [["In", "3c", 0, 0.5, 0.5], ["Al", "1a", 0, 0, 0], ["Sb", "4e", 0.2415, 0.2415, 0.2415]], "relaxed_in": "r²SCAN+rVV10", "starting_structure": "an ordered model of a disordered alloy, made by putting other elements into a structure from the Materials Project or the Crystallography Open Database and relaxing it with the learned potential PET-OMat"}, "values": {"host_band_gap_eV": 0.84, "stable_charges": [0, -1], "transition_levels": [{"charges": "0/-1", "above_valence_band_eV": 0.02, "below_conduction_band_eV": 0.81, "kind": "shallow acceptor"}]}, "ground_state": {"method": "r²SCAN+rVV10", "program": "our DFT code", "energy_above_hull_meV_per_atom": 6, "magnetic_order": "none"}, "notes_on_the_results": {"notes": ["VASP then ran HSE06 on two of the defect's structures and on the perfect cell, with the atoms held. Those are the states that were stable in r²SCAN or might become so, and the hybrid hasn't tested any other charge. The valence-band top is the perfect cell's highest level, moved by r²SCAN's step from its k-point to the true top, and the gap of 0.8 eV is HSE06's by our DFT code. These values leave out spin–orbit coupling, which narrows the ground state's gap by 0.21 eV.", "As the Fermi level rises through the gap, the defect's charge goes from 0 to −1. (0/−1) is shallow: no deeper state of its hole was found, and a hydrogen-like model with a calculated band mass of 0.42 free-electron masses binds it by roughly 0.024 eV. No positive state was found to be stable in the gap.", "Counting from the valence-band top, the study from r²SCAN+rVV10's energies, in the same gap, has (0/−1) shallow, about 0.024 eV from the valence-band top by a hydrogen-like model.", "At a charge of −1, it has 4 Sb at 2.77 Å, where In had 4 Sb at 2.82 Å.", "In HSE06 some of the charge is in a band at a charge of 0, so that state is left out.", "These further numbers aren't settled. A state at a charge of 0 isn't counted, since some of the charge is in a band. If it is counted, then by HSE06's own states, at 0 and −1, (0/−1) lies 0.27 eV inside the valence band. The energy of so spread a hole depends on the cell. At its one k-point, the perfect crystal's highest filled level lies 0.55 eV below the valence-band top, and the hole gains up to 0.08 eV by exchange with itself.", "The remaining notes are on the crystal's structure and ground state.", "Another structure of this formula, one built by analogy with a form of In₃GaSb₄, in space group I-42m, lies 5 meV per atom below the crystal."]}, "run_times": {"this_property": ["Our DFT code, r²SCAN single point, 2 runs (8 atoms): 11 s (32 k-points) and 18 s (128 k-points) on 4 vCPUs (Intel Xeon).", "Our DFT code, r²SCAN single point with band energies, 3 runs (8 atoms, 5×5×5 k-mesh): from 14 s (bands at 4 k-points) to 20 s (bands at 36 k-points) on 4 vCPUs (Intel Xeon), summing to 49 s.", "Our DFT code, HSE06 single point with band energies (8 atoms, 54 k-points, bands at 2 k-points): 29 s on 16 vCPUs (AMD EPYC).", "Our DFT code, r²SCAN DFPT Γ-point phonons, permittivity and Born charges with their ground state (8 atoms, 128 k-points, 128-point k-mesh for the density and further k-points of its own for the field's response): 39 s on 16 vCPUs (AMD EPYC).", "pydefect, finite-size charge corrections, 6 runs: 2 to 3 s each on 4 vCPUs (Intel Xeon), summing to 13 s.", "Its runs, timed or not, include those on the perfect crystal, and the semilocal search for the defect's structures."]}}